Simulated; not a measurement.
{"formula": "BeSiN2", "space_group": "Pna2_1", "property": "relaxed structure and ground state", "method": {"name": "r²SCAN0", "program": "dft", "in_general": "The crystal is relaxed with density functional theory in a plane-wave PAW code, using r²SCAN0, a hybrid of r²SCAN with a quarter of exact exchange, with spin. DFT starts from a learned potential's guess (PET-MAD or PET-OMat) where that lies near the starting structure, and from the starting structure too where the guess goes far. A few collinear magnetic orders are tried wherever a moment survives, and the relaxation keeps the starting symmetry unless such an order lowers it. All this is at 0 K, for perfectly ordered crystals, without zero-point energy, spin–orbit coupling, a Hubbard U or long-range dispersion forces. Here r²SCAN relaxes each crystal first and searches its magnetic orders. r²SCAN0 then relaxes it again on a coarser k-mesh, and its energy is corrected to the usual mesh by the change that r²SCAN shows between the two. In HSE06, where we tested it, that leaves an error of about 2 meV per atom in an insulator, and up to 20 in a metal. Where both functionals give a crystal no moments and a gap of over 0.15 eV, and r²SCAN shows that the coarser mesh displaces its structure, that is corrected in the same way."}, "structure": {"cell": {"a": 4.948, "b": 5.715, "c": 4.647}, "sites": [["Be", "4a", 0.083, 0.1253, 0], ["Si", "4a", 0.0852, 0.6251, -0.0004], ["N", "4a", 0.0848, 0.1284, 0.3799], ["N", "4a", 0.0789, 0.6219, 0.374]], "relaxed_in": "r²SCAN0", "starting_structure": "a measured one from the Crystallography Open Database", "before_relaxation": {"space_group": "Pna2_1", "cell": {"a": 4.977, "b": 5.747, "c": 4.674}, "sites": [["Be", "4a", 0.083, 0.125, 0], ["Si", "4a", 0.083, 0.625, 0], ["N", "4a", 0.083, 0.125, 0.376], ["N", "4a", 0.083, 0.625, 0.376]]}}, "values": {"volume_Å3_per_atom": 8.21, "density_g_per_cm3": 3.29, "formation_energy_eV_per_atom": -1.454, "band_gap_eV": 7.68, "least_direct_gap_eV": 7.86, "magnetic_order": "none"}, "measured": ["Measured at an unlisted temperature: a = 4.977 Å, b = 5.747 Å and c = 4.674 Å (Eckerlin, Zeitschrift für anorganische und allgemeine Chemie 353, 225, 1967; COD 1535904). The relaxed volume is 1.7% smaller. In the measured cell, the relaxed fractional coordinates put every atom within 0.03 Å of its measured place."], "notes_on_the_results": {"notes": ["Relaxed BeSiN₂: space group Pna2_1, 16 atoms in the primitive cell, 8.21 Å³ per atom, 3.29 g/cm³", "Neighbours: Be has 4 N (1 at 1.75, 1 at 1.76 and 2 at 1.77 Å) [BeN₄ tetrahedron]. Si has 4 N (3 at 1.73 and 1 at 1.74 Å) [SiN₄ tetrahedron]. N1 has 2 Si at 1.73 Å and 2 Be at 1.76 and 1.77 Å. N2 has 2 Si at 1.73 and 1.74 Å and 2 Be at 1.75 and 1.77 Å. The shortest Be–Si distance is 2.84 Å, Be–Be 2.85 Å and Si–Si 2.86 Å.", "Formation energy: −1.454 eV per atom, from hcp Be (space group P6_3/mmc), Si (space group Fd-3m) and N₂ molecules.", "Magnetism: no moments.", "r²SCAN had relaxed the crystal to 8.33 Å³ per atom.", "Band gap (r²SCAN0): 7.68 eV, indirect, from Γ to a point near k = (0, 0.35, 0). The least direct gap is 7.86 eV, at a point near k = (0, 0.28, 0). On this structure r²SCAN's gap is 5.82 eV, and its least direct gap is 5.98 eV. Here k is in the reciprocal axes of the conventional cell."]}, "run_times": {"this_calculation": ["r²SCAN single point, 4 runs (16 atoms): from 6 s (72 k-points, spin-polarised) to 26 s (300 k-points) on 4 vCPUs (AMD EPYC), summing to 49 s.", "r²SCAN relaxation (16 atoms, 72 k-points, 5 steps): 6 s on 4 vCPUs (AMD EPYC).", "r²SCAN0 relaxation (16 atoms, 36 k-points, 6 steps): 19 s on 16 vCPUs (AMD EPYC).", "r²SCAN single point with band energies (16 atoms, 72 k-points, bands at 114 k-points): 8 s on 16 vCPUs (Intel Xeon).", "r²SCAN single point with band energies, 2 runs (16 atoms, 72 k-points): 8 s (bands at 7 k-points) and 10 s (bands at 24 k-points) on 4 vCPUs (AMD EPYC).", "r²SCAN0 single point with band energies (16 atoms, 54 k-points, bands at 3 k-points): 10 s on 16 vCPUs (AMD EPYC).", "Together these used 15 vCPU-minutes."]}}